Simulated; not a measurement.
{"formula": "Y3Mg2Zn2", "space_group": "C2/m", "property": "Bader charges", "method": {"name": "r²SCAN, with Bader's analysis of the density", "program": "our DFT code", "known_error": "In our tests on over 100 crystals, our DFT code's and VASP's mean charges of an element differed by 0.01 e in the median, and by about 0.3 e at most, in perchlorates, where our DFT code's match a calculation with all the electrons."}, "notes": ["Sites are numbered by element in the order of the structure's list, and are given only where an element's atoms differ by 0.05 e or more.", "A Bader charge is not an oxidation state: in a salt it's usually smaller, and in an alloy it also counts how the atoms share the space.", "Our own script averages the atoms' charges, and gives any maximum of the density on a bond between two like atoms of a non-metal or metalloid to those atoms.", "Electrons between the atoms, as in an electride, count as an atom's unless the density has a maximum there."], "values": {"mean_charges_e": {"Y": 1.2, "Mg": 0.3, "Zn": -2.1}, "charges_of_unlike_sites_e": {"Y1": 1.14, "Y2": 1.23}, "mean_basin_volumes_Å3": {"Y": 21.0, "Mg": 19.4, "Zn": 33.1}}, "structure": {"cell": {"a": 10.498, "b": 4.954, "c": 6.49, "beta": 95.1}, "sites": [["Y", "2a", 0, 0, 0], ["Y", "4i", 0.3715, 0, 0.3144], ["Mg", "4i", 0.3146, 0, 0.7994], ["Zn", "4i", 0.1069, 0, 0.4361]], "relaxed_in": "r²SCAN", "starting_structure": "a calculated one from the Alexandria database"}, "ground_state": {"method": "r²SCAN", "program": "our DFT code", "energy_above_hull_meV_per_atom": 58, "magnetic_order": "none"}, "run_times": {"this_property": ["Our DFT code, r²SCAN single point with Bader charges (7 atoms, 560 k-points): 10 s on 16 vCPUs (AMD EPYC)."]}}